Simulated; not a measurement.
{"series": "Conductors on both sides of about 3 H atoms per nm²", "what_changes": "the conductor", "about": "These values are gathered from the members' own records, and the series may have further members that aren't given here. A pair of members is compared in the methods that have both. The methods disagree on it if two put it in opposite orders, each by more than any stated margin, and it's otherwise too close to tell if one is within that margin. Signs are counted likewise. A percentage is null where the mean size is within the margin. Agreement between methods doesn't show that they're right.", "quantities": [{"quantity": "the specific resistance at 300 K, in fΩ m²", "methods_and_checks": ["Landauer transmission at zero bias between perfect leads, by plane-wave DFT, with every method on one structure. The value is 1/G − (1/G₁ + 1/G₂)/2, where G₁ and G₂ are the ballistic conductances of the two leads alone. A join with foreign atoms is in the lowest form that was found with the conductors' faces free to rearrange, and not as a process would leave it. Leads of one conductor are aligned or twinned, so their clean join has no ordinary grain boundary and little or no resistance, whereas two conductors' has its own. Its values can differ twofold between nearly tied forms, or between repeats. This method missed its lab check. On sharp joins of 27 pairs of elemental metals, the main method differed from the resistances measured in cold, mostly sputtered multilayers by a factor of 1.8 on average, with 16 too high, and several off by over threefold. A magnet counted by a quarter of the sum of its two spins' resistances. Without the 4 pairs that mix most in those samples the mean factor was 1.6. Where two pairs' measurements differ by over 75%, it ordered them rightly 83% of the time. Through a layer of h-BN it was many orders of magnitude under the one measurement, whose transferred sheet may not have been in clean contact. We found no usable measurement for a conducting liner, a residue or a compound's join."], "members": [{"member": "Cu(111)", "note": "It has 3.0 per nm². From the bottom up, the repeat's layers of atoms around the H are 12 Cu / 12 Cu / 2 H / 12 Cu / 12 Cu, with 2.1, 1.1, 1.1 and 2.1 Å between their mean heights. The plane there that the fewest bonds between the leads' atoms cross has 100% as many as in the lower crystal, counting a bond as fading from 2.6 to 2.91 Å. Other forms, in r²SCAN: 0.0773 (0.00 J/m² higher) and 0.0855 (0.01 J/m² higher).", "r²SCAN": 0.0769, "PBEsol": 0.0709, "LAK": 0.0808}, {"member": "Ir(111)", "note": "It has 3.5 per nm². From the bottom up, the repeat's layers of atoms around the H are 9 Ir / 9 Ir / 8 Ir + 2 H (over 0.8 Å) / 9 Ir / 9 Ir, with 2.2, 2.2, 2.2 and 2.2 Å between their mean heights. The plane there that the fewest bonds between the leads' atoms cross has 89% as many as in the lower crystal, counting a bond as fading from 2.8 to 3.13 Å. Other forms, in r²SCAN: 0.161 (0.00 J/m² higher) and 0.0259 (0.06 J/m² higher).", "r²SCAN": 0.157, "PBEsol": 0.154, "LAK": 0.163, "PBEsol+SOC": 0.173}, {"member": "Mo(110)", "note": "It has 3.6 per nm². From the bottom up, the repeat's layers of atoms around the H are 8 Mo / 8 Mo / 1 H / 8 Mo + 1 H / 8 Mo / 8 Mo, with 2.2, 0.6, 1.7, 2.2 and 2.2 Å between their mean heights. The plane there that the fewest bonds between the leads' atoms cross has 99% as many as in the lower crystal, counting a bond as fading from 2.81 to 3.14 Å. Other forms, in r²SCAN: 0.11 (0.00 J/m² higher) and 0.104 (0.01 J/m² higher).", "r²SCAN": 0.107, "PBEsol": 0.0978, "LAK": 0.12}, {"member": "Rh(111)", "note": "It has 3.6 per nm². From the bottom up, the repeat's layers of atoms around the H are 9 Rh / 9 Rh / 2 H / 9 Rh / 9 Rh, with 2.2, 1.1, 1.1 and 2.2 Å between their mean heights. The plane there that the fewest bonds between the leads' atoms cross has 100% as many as in the lower crystal, counting a bond as fading from 2.77 to 3.09 Å. Other forms, in r²SCAN: 0.0216 (0.01 J/m² higher) and 0.0205 (0.01 J/m² higher).", "r²SCAN": 0.0239, "PBEsol": 0.0232, "LAK": 0.0238}, {"member": "Ru(0001)", "note": "It has 3.5 per nm². From the bottom up, the repeat's layers of atoms around the H are 9 Ru / 9 Ru / 1 H / 9 Ru / 9 Ru / 1 H / 9 Ru / 9 Ru, with 2.1, 1.1, 1.1, 2.1, 1.1, 1.1 and 2.1 Å between their mean heights. The plane there that the fewest bonds between the leads' atoms cross has 100% as many as in the lower crystal, counting a bond as fading from 2.72 to 3.04 Å. Other forms, in r²SCAN: 0.0335 (0.00 J/m² higher) and 0.0323 (0.00 J/m² higher).", "r²SCAN": 0.0366, "PBEsol": 0.0363, "LAK": 0.0364}, {"member": "W(110)", "note": "It has 3.5 per nm². From the bottom up, the repeat's layers of atoms around the H are 8 W / 8 W / 1 H / 8 W / 1 H / 8 W / 8 W, with 2.2, 0.6, 1.7, 0.6, 1.7 and 2.2 Å between their mean heights. The plane there that the fewest bonds between the leads' atoms cross has 100% as many as in the lower crystal, counting a bond as fading from 2.83 to 3.16 Å. Other forms, in r²SCAN: 0.196 (0.01 J/m² higher) and 0.196 (0.01 J/m² higher).", "r²SCAN": 0.193, "PBEsol": 0.18, "LAK": 0.202, "PBEsol+SOC": 0.225}], "agreement": {"margin": 0.02, "all methods": {"on_each_member's_sign": {"agree": 6, "disagree": 0}, "on_each_pair's_order": {"agree": 14, "disagree": 0, "too_close_to_tell": 1}}, "PBEsol against r²SCAN": {"on_each_member's_sign": {"agree": 6, "disagree": 0}, "on_each_pair's_order": {"agree": 14, "disagree": 0, "too_close_to_tell": 1}, "mean_difference": -0.00537, "mean_absolute_difference_as_percent_of_the_mean_size": 5.4, "mean_absolute_difference_in_changes_between_members_as_percent_of_their_mean_size": 7.4}, "LAK against r²SCAN": {"on_each_member's_sign": {"agree": 6, "disagree": 0}, "on_each_pair's_order": {"agree": 14, "disagree": 0, "too_close_to_tell": 1}, "mean_difference": 0.00527, "mean_absolute_difference_as_percent_of_the_mean_size": 5.4, "mean_absolute_difference_in_changes_between_members_as_percent_of_their_mean_size": 7.7}, "PBEsol+SOC against r²SCAN": {"on_each_member's_sign": {"agree": 2, "disagree": 0}, "on_each_pair's_order": {"agree": 1, "disagree": 0}, "mean_difference": 0.024, "mean_absolute_difference_as_percent_of_the_mean_size": 13.7, "mean_absolute_difference_in_changes_between_members_as_percent_of_their_mean_size": 44.4}}}, {"quantity": "the least work of separation that was found, with the foreign atoms free to take either face, in J/m²", "methods_and_checks": ["Plane-wave DFT, at 0 K, with the other methods as single points. A join with foreign atoms is in the lowest form that was found with the conductors' faces free to rearrange, and not as a process would leave it. Leads of one conductor are aligned or twinned, so their clean join has no ordinary grain boundary and little or no resistance, whereas two conductors' has its own. Its values can differ twofold between nearly tied forms, or between repeats. The work of separation is the least that was found for a cut at the join, with the foreign atoms free to take any place on either face, so a fast crack may need more. The leads' atoms only relax after each such move, though that can rebuild a face. None comes from or goes to the bulk on parting, so the faces keep any vacancies of the join. Works of adhesion missed our lab check, on 12 similar pairs, nearly all with Cu. Clean cells at 0 K differed from the measurements, most of which were made hot, by 99% of their size on average (10 too high)."], "members": [{"member": "Cu(111)", "note": "It has 3.0 per nm². From the bottom up, the repeat's layers of atoms around the H are 12 Cu / 12 Cu / 2 H / 12 Cu / 12 Cu, with 2.1, 1.1, 1.1 and 2.1 Å between their mean heights. The plane there that the fewest bonds between the leads' atoms cross has 100% as many as in the lower crystal, counting a bond as fading from 2.6 to 2.91 Å.", "r²SCAN": 2.77, "PBEsol": 2.96, "RPBE": 1.95}, {"member": "Ir(111)", "note": "It has 3.5 per nm². From the bottom up, the repeat's layers of atoms around the H are 9 Ir / 9 Ir / 8 Ir + 2 H (over 0.8 Å) / 9 Ir / 9 Ir, with 2.2, 2.2, 2.2 and 2.2 Å between their mean heights. The plane there that the fewest bonds between the leads' atoms cross has 89% as many as in the lower crystal, counting a bond as fading from 2.8 to 3.13 Å.", "r²SCAN": 4.54, "PBEsol": 4.84, "RPBE": 3.69}, {"member": "Mo(110)", "note": "It has 3.6 per nm². From the bottom up, the repeat's layers of atoms around the H are 8 Mo / 8 Mo / 1 H / 8 Mo + 1 H / 8 Mo / 8 Mo, with 2.2, 0.6, 1.7, 2.2 and 2.2 Å between their mean heights. The plane there that the fewest bonds between the leads' atoms cross has 99% as many as in the lower crystal, counting a bond as fading from 2.81 to 3.14 Å.", "r²SCAN": 5.29, "PBEsol": 5.5, "RPBE": 4.56}, {"member": "Rh(111)", "note": "It has 3.6 per nm². From the bottom up, the repeat's layers of atoms around the H are 9 Rh / 9 Rh / 2 H / 9 Rh / 9 Rh, with 2.2, 1.1, 1.1 and 2.2 Å between their mean heights. The plane there that the fewest bonds between the leads' atoms cross has 100% as many as in the lower crystal, counting a bond as fading from 2.77 to 3.09 Å.", "r²SCAN": 3.99, "PBEsol": 4.43, "RPBE": 3.22}, {"member": "Ru(0001)", "note": "It has 3.5 per nm². From the bottom up, the repeat's layers of atoms around the H are 9 Ru / 9 Ru / 1 H / 9 Ru / 9 Ru / 1 H / 9 Ru / 9 Ru, with 2.1, 1.1, 1.1, 2.1, 1.1, 1.1 and 2.1 Å between their mean heights. The plane there that the fewest bonds between the leads' atoms cross has 100% as many as in the lower crystal, counting a bond as fading from 2.72 to 3.04 Å.", "r²SCAN": 5.11, "PBEsol": 5.52, "RPBE": 4.31}, {"member": "W(110)", "note": "It has 3.5 per nm². From the bottom up, the repeat's layers of atoms around the H are 8 W / 8 W / 1 H / 8 W / 1 H / 8 W / 8 W, with 2.2, 0.6, 1.7, 0.6, 1.7 and 2.2 Å between their mean heights. The plane there that the fewest bonds between the leads' atoms cross has 100% as many as in the lower crystal, counting a bond as fading from 2.83 to 3.16 Å.", "r²SCAN": 6.1, "PBEsol": 6.21, "RPBE": 5.29}], "agreement": {"margin": 0.05, "all methods": {"on_each_member's_sign": {"agree": 6, "disagree": 0}, "on_each_pair's_order": {"agree": 14, "disagree": 0, "too_close_to_tell": 1}}, "PBEsol against r²SCAN": {"on_each_member's_sign": {"agree": 6, "disagree": 0}, "on_each_pair's_order": {"agree": 14, "disagree": 0, "too_close_to_tell": 1}, "mean_difference": 0.277, "mean_absolute_difference_as_percent_of_the_mean_size": 6.0, "mean_absolute_difference_in_changes_between_members_as_percent_of_their_mean_size": 11.4}, "RPBE against r²SCAN": {"on_each_member's_sign": {"agree": 6, "disagree": 0}, "on_each_pair's_order": {"agree": 15, "disagree": 0}, "mean_difference": -0.797, "mean_absolute_difference_as_percent_of_the_mean_size": 17.2, "mean_absolute_difference_in_changes_between_members_as_percent_of_their_mean_size": 3.6}}}]}